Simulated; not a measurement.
{"formula": "Ba2V2O7", "space_group": "C2/m", "property": "spin–orbit splittings at the band edges", "method": {"name": "r²SCAN with spin–orbit coupling", "program": "dft", "known_error": "In our tests on 11 semiconductors with no atom heavier than tellurium, r²SCAN's split-off energies were typically 5% under the measured ones (in Carrier and Wei, arXiv:cond-mat/0403409), while its gaps are usually too narrow, and its spin splittings have had only one test against measurement (Sakano et al., arXiv:1205.3005)."}, "notes": ["The bands, and so the gap, were made self-consistent with spin–orbit coupling, with no atom moved.", "The crystal has an inversion, which with time reversal keeps every level twofold, so no band's spins are split.", "Coordinates of k are in the reciprocal axes of the conventional cell.", "The remaining notes are on the crystal's structure and ground state.", "In our tests on thirteen oxides of pentavalent V, the gap in r²SCAN was from 13% narrower than the measured one to 30% wider, and more often wider."], "caution": "The crystal's structure or ground state is in some doubt; see the notes after the results.", "values": {"r²SCAN_gap_without_the_coupling_eV": 3.71, "r²SCAN_gap_with_the_coupling_eV": 3.71, "valence_top_at": "zone-boundary point k = (0, 0, 0.5)", "conduction_bottom_at": "near k = (0.43, 0, 0.01)", "valence_spin_splitting_meV": 0, "valence_spin_splitting_coefficient_α_eV_Å": 0, "conduction_spin_splitting_meV": 0, "conduction_spin_splitting_coefficient_α_eV_Å": 0}, "measured": ["Measured on Ba2V2O7 (P-1): band gap 3.09 eV (powder, UV-visible absorption edge)."], "structure": {"cell": {"a": 8.005, "b": 10.128, "c": 5.053, "beta": 99.84}, "sites": [["Ba", "4g", 0, 0.2951, 0], ["V", "4i", 0.2138, 0, 0.43], ["O", "2c", 0, 0, 0.5], ["O", "4i", 0.3537, 0, 0.7186], ["O", "8j", 0.2426, 0.1368, 0.2519]], "relaxed_in": "r²SCAN", "starting_structure": "a calculated one from the Alexandria database"}, "ground_state": {"method": "r²SCAN", "program": "dft", "energy_above_hull_meV_per_atom": 64, "magnetic_order": "none"}, "notes_on_the_results": {"notes": ["Without the coupling, neither edge is a threefold level that lies clear of the other bands, so no split-off energy is given.", "The remaining notes are on the crystal's structure and ground state.", "The crystal lies 64 meV per atom above another structure of this formula, one from the Materials Project in space group P-1."]}, "run_times": {"this_property": ["r²SCAN+SOC single point with band energies (11 atoms, 48 k-points, with a search for the band edges over many further k-points): 16 s on 16 vCPUs (AMD EPYC)."]}}